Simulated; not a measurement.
{"formula": "ZrZn8", "space_group": "I4/mmm", "property": "relaxed structure and formation energy", "method": {"name": "r²SCAN", "program": "dft", "known_error": "On alloys and other crystals with few anions or none in our tests, it missed measured formation enthalpies by 0.05 eV per atom and volumes by 1.5% on average. Its competing phases and elements may have used any of our builds. Put on one zero, their energies agreed within 0.13 meV per atom in nine of ten, but about one magnetic run in fifty ended in another state."}, "notes": ["A learned potential took the relaxation's first steps, and DFT finished it. No distortion of lower symmetry was looked for, except any that an order of spins or orbitals brings, so the crystal may be unstable against one.", "The hull is built from a list of measured and predicted phases of these elements, in the same method. Most of those were relaxed by a learned potential and then loosely by DFT, which in a few left the potential's cell as it was.", "In our tests the cohesive energies of 22 transition metals missed by 0.4 eV per atom on average, and a compound carries its elements' errors in proportion.", "The states at the Fermi level are averaged over about 0.1 eV.", "A label such as Zn1 counts that element's sites, in the structure's order.", "The formation energy is relative to ω-Zr (lower in r²SCAN than its usual form) and hcp Zn.", "Our list of phases has no other structure of this formula, so none was compared."], "caution": "Some of these results are doubtful; see the notes after them.", "values": {"formation_energy_eV_per_atom": -0.114, "energy_above_hull_meV_per_atom": 86, "cohesive_energy_eV_per_atom": 2.05, "band_gap_eV": 0.0, "states_at_fermi_level_per_eV_per_atom": 0.35, "unenhanced_sommerfeld_coefficient_mJ_per_K2_per_mol_of_atoms": 0.82, "density_g_per_cm3": 7.49, "volume_Å3_per_atom": 15.12, "magnetic_order": "none", "dimensions_of_bonding": 3, "is_polar": false, "nearest_neighbours_Å": {"Zn–Zn": 2.6, "Zr–Zn": 2.83}, "neighbours": {"Zr": "12 Zn (4 at 2.83 and 8 at 2.88 Å) [cuboctahedron]", "Zn1": "10 Zn at 2.60 to 2.96 Å and 2 Zr at 2.88 Å [cuboctahedron]", "Zn2": "11 Zn at 2.63 to 2.82 Å and 1 Zr at 2.83 Å [cuboctahedron]"}, "shortest_distances_of_other_pairs_Å": {"Zr–Zr": 3.96}, "lowest_mixture_of_other_formulas": [{"formula": "Zr5Zn39", "space_group": "C2/m", "share_of_atoms": 0.931, "formation_energy_eV_per_atom": -0.203, "structure_is_from": "the Materials Project"}, {"formula": "ZrZn12", "space_group": "I4/mmm", "share_of_atoms": 0.069, "formation_energy_eV_per_atom": -0.151, "structure_is_from": "Alexandria"}], "energy_above_that_mixture_meV_per_atom": 86}, "structure": {"cell": {"a": 8.294, "c": 3.957}, "sites": [["Zr", "2a", 0, 0, 0], ["Zn", "8h", 0.3217, 0.3217, 0], ["Zn", "8i", 0.3416, 0, 0]], "relaxed_in": "r²SCAN", "before_relaxation": {"source": "a calculated one from the Alexandria database", "space_group": "I4/mmm", "cell": {"a": 8.424, "c": 4}, "sites": [["Zr", "2a", 0, 0, 0], ["Zn", "8h", 0.3234, 0.3234, 0], ["Zn", "8i", 0.3404, 0, 0]]}}, "notes_on_the_results": {"notes": ["In a separate calculation of its elastic constants at 0 K, a strain lowered the structure's energy, so it came out mechanically unstable. These values are for it undistorted.", "No lower state came from starting with parallel or opposed spins."]}, "run_times": {"relaxation_and_ground_state": ["The learned potential PET-MAD, first guess at the structure, which DFT may not use (9 atoms): 15 s on 4 vCPUs (AMD EPYC).", "r²SCAN single point, 7 runs (9 atoms): from 11 s (320 k-points, light settings) to 18 s (320 k-points, spin-polarised, light settings) on 4 vCPUs (Intel Xeon), summing to 1.7 min.", "r²SCAN single point, 3 runs (18 atoms, spin-polarised, light settings): from 9 s (160 k-points) to 22 s (180 k-points) on 16 vCPUs (Intel Xeon), summing to 43 s.", "r²SCAN relaxation (9 atoms, 320 k-points, 5 steps): 19 s on 4 vCPUs (Intel Xeon).", "r²SCAN relaxation (9 atoms, 648 k-points, 4 steps): 8 s on 16 vCPUs (Intel Xeon).", "r²SCAN single point with band energies (9 atoms, 320 k-points, bands at 159 k-points): 15 s on 16 vCPUs (Intel Xeon).", "Together these used 27 vCPU-minutes."]}}